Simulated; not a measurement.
{"formula": "CaCu2O3", "space_group": "Pmmn", "property": "core-level shift in X-ray photoemission", "of": {"line": "Ca 2p", "reference": "calcium, in space group 225"}, "method": {"name": "r²SCAN without spin–orbit coupling, with a core electron taken out of one atom in a supercell of 96 atoms, and the valence electrons relaxed (ΔSCF). Our own script subtracts the reference crystal's result", "program": "VASP 6.6.1, with our DFT code and pydefect 0.10.1 for a charged supercell's images", "known_error": "Our only tests on magnets were ten lines of Fe, Co, Ni, NiO, Co₃Sn₂S₂, CuBi₂O₄ and VN (to which r²SCAN gives moments), of which divalent Cu's lay 1.5 eV below the measured one, and the others from 0.7 below to 0.4 above, while in ionic oxides without moments most lines were about 1 eV too high."}, "notes": ["The hole leaves the supercell charged. The screening part includes a correction of +0.29 eV for its periodic images, with the electrons' permittivity of 3.9 to 13.4 that our DFT code gives in PBEsol+U.", "Counted from the valence band's top, as the known error's measurements of such crystals are too, a shift tells as much of that top as of the atom's charge. Counted from the Fermi level, as most spectra are, the line would lie higher by up to that top's real distance from the conduction band. The top is r²SCAN's, whose error differs between kinds of state, so a small shift between two crystals with unlike tops may be the functional's.", "A positive shift is a higher binding energy than the reference's. The initial-state part is from the level's depth in the ground state, and the screening part is positive where the hole is screened less well than in the reference. Satellites, vibrations and surfaces are left out.", "The level's depth is from the crystal's own cell, and the screening part from two runs of the supercell with the same settings, with the hole and without. There the hole's atom is a species of its own, and the others may have softer PAW files.", "The reference was calculated at its measured structure.", "The remaining notes are on the crystal's structure and ground state.", "r²SCAN can choose the wrong magnetic order, or give one to a crystal that really has none."], "caution": "The crystal's structure or ground state is in some doubt; see the notes after the results.", "structure": {"origin_choice": 2, "cell": {"a": 4.046, "b": 10.249, "c": 3.524}, "sites": [["Ca", "2a", 0.25, 0.25, 0.1164], ["Cu", "4e", 0.25, 0.5846, 0.377], ["O", "2b", 0.25, 0.75, 0.1526], ["O", "4e", 0.25, 0.0844, 0.5908]], "relaxed_in": "r²SCAN", "starting_structure": "a calculated one from the Materials Project"}, "values": {"binding_energy_from_the_valence_band_top_eV": 344.51, "binding_energy_shift_eV": -1.69, "initial_state_part_eV": -3.89, "screening_part_eV": 2.2, "counted_from": "the valence band's top", "reference_counted_from": "the Fermi level"}, "ground_state": {"method": "r²SCAN", "program": "our DFT code", "energy_above_hull_meV_per_atom": 36, "magnetic_order": "antiferromagnetic"}, "notes_on_the_results": {"notes": ["The spins were started in the crystal's antiferromagnetic order. The reference, calcium, is calculated with no moments allowed, so any shift includes what the moments themselves do.", "The remaining notes are on the crystal's structure and ground state.", "An estimate puts this formula's other structure higher. It rests on a stored DFT result in VASP's r²SCAN, shifted by a fit to the scale of our DFT code's r²SCAN. Only the shift depends on a structure that a learned potential relaxed.", "Without a U, the gap in r²SCAN of a compound with moments on an open d shell can be several times too narrow."]}, "run_times": {"this_property": ["Our DFT code, PBEsol+U DFPT permittivity and Born charges with their ground state (24 atoms, 112 k-points, further k-points of its own for the field's response, spin-polarised): 2.7 min on 16 vCPUs (AMD EPYC).", "pydefect, image-charge correction: 2 s on 4 vCPUs (AMD EPYC).", "Its runs, timed or not, include those on its reference."]}}